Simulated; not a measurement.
{"formula": "Na2WO4", "space_group": "Fd-3m", "property": "relaxed structure and ground state", "method": {"name": "optB86b-vdW", "program": "VASP 6.6.1", "in_general": "The crystal is relaxed with density functional theory in VASP, a plane-wave PAW code, using optB86b-vdW, a nonlocal van der Waals functional, with spin. DFT starts from a learned potential's guess (PET-MAD or PET-OMat) where that lies near the starting structure, and from the starting structure too where the guess goes far. A few collinear magnetic orders are tried wherever a moment survives, and the relaxation keeps the starting symmetry unless such an order lowers it. All this is at 0 K, for perfectly ordered crystals, without zero-point energy, spin–orbit coupling or a Hubbard U. VASP gives the energies, forces and stresses, and our own optimiser moves the atoms and the cell, with the stress corrected for the finite cutoff."}, "structure": {"origin_choice": 2, "cell": {"a": 9.132}, "sites": [["Na", "16c", 0, 0, 0], ["W", "8b", 0.375, 0.375, 0.375], ["O", "32e", 0.2614, 0.2614, 0.2614]], "relaxed_in": "optB86b-vdW", "starting_structure": "a measured one from the Crystallography Open Database", "before_relaxation": {"space_group": "Fd-3m", "origin_choice": 2, "cell": {"a": 9.13}, "sites": [["Na", "16c", 0, 0, 0], ["W", "8b", 0.375, 0.375, 0.375], ["O", "32e", 0.2622, 0.2622, 0.2622]]}}, "values": {"volume_Å3_per_atom": 13.6, "density_g_per_cm3": 5.13, "formation_energy_eV_per_atom": -2.293, "band_gap_eV": 5.09, "least_direct_gap_eV": 5.09, "magnetic_order": "none"}, "measured": ["Measured at 298 K: a = 9.130 Å (Fortes, Acta Crystallographica E, 2015; COD 2240656). The relaxed volume is 0.1% larger. In the measured cell, the relaxed fractional coordinates put every atom within 0.02 Å of its measured place."], "notes_on_the_results": {"notes": ["Relaxed Na₂WO₄: space group Fd-3m, 14 atoms in the primitive cell, 13.60 Å³ per atom, 5.13 g/cm³", "Neighbours: Na has 6 O at 2.39 Å [NaO₆ octahedron, angles 85 to 95°]. W has 4 O at 1.80 Å [WO₄ tetrahedron]. O has 1 W at 1.80 Å and 3 Na at 2.39 Å. The shortest Na–Na distance is 3.23 Å, Na–W 3.79 Å and W–W 3.95 Å.", "Formation energy: −2.293 eV per atom, from bcc Na (space group Im-3m), bcc W (space group Im-3m) and O₂ molecules.", "Magnetism: no moments survive from a start with parallel spins.", "Band gap (optB86b-vdW): 5.09 eV, direct, at Γ."]}, "run_times": {"this_calculation": ["VASP, optB86b-vdW single point, 2 runs (14 atoms): 35 s (3×3×3 k-mesh, spin-polarised, light settings) and 55 s (5×5×5 k-mesh) on 16 vCPUs.", "The learned potential PET-OMat, finite-difference Hessian to precondition DFT's relaxation (14 atoms): 8 s on 4 vCPUs (AMD EPYC).", "VASP, optB86b-vdW relaxation (14 atoms, 3×3×3 k-mesh, 3 steps): 70 s on 16 vCPUs (AMD EPYC).", "VASP, optB86b-vdW single point with band energies (14 atoms, 4×4×4 k-mesh, bands at 34 k-points): 9.4 min on 16 vCPUs (AMD EPYC).", "Together these used 3.2 vCPU-hours."]}}